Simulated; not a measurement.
{"formula": "FeSb(PO4)2", "space_group": "P2_1/m", "property": "band gap and magnetic moments under pressure", "method": {"name": "r²SCAN+U+rVV10 (U = 2.5 eV on Fe), from cells of slightly less and more volume with the shape and atoms relaxed, at 0 K", "program": "dft", "known_error": "In our tests of r²SCAN on nine mostly stiff crystals without moments, the gap's dE/d ln V was on average 1.0 eV from the measured one and its dE/dP 7 meV per GPa, though a soft crystal's error per GPa can be many times that, and those tests say nothing of a magnet's slopes."}, "notes": ["The slopes leave out spin–orbit coupling, which can change them.", "The remaining notes are on the crystal's structure and ground state.", "In our tests on oxides, the gap in r²SCAN with a U missed measured ones by 0.5 eV on average, and was about as often too wide as too narrow.", "r²SCAN+U+rVV10 can choose the wrong magnetic order, or give one to a crystal that really has none."], "caution": "Some of these results are doubtful; see the notes after them.", "structure": {"cell": {"a": 4.86, "b": 6.319, "c": 9.874, "beta": 99.29}, "sites": [["Fe", "2e", 0.1522, 0.25, 0.2087], ["Sb", "2e", 0.2713, 0.25, 0.6723], ["P", "2e", 0.7583, 0.25, 0.3966], ["P", "2e", 0.854, 0.25, 0.8918], ["O", "2e", 0.1538, 0.25, 0.8553], ["O", "2e", 0.442, 0.25, 0.3724], ["O", "2e", 0.8603, 0.25, 0.5501], ["O", "2e", 0.8852, 0.25, 0.0479], ["O", "4f", 0.1166, 0.5678, 0.6798], ["O", "4f", 0.3025, 0.55, 0.1694]], "relaxed_in": "r²SCAN+U+rVV10 (U = 2.5 eV on Fe)", "starting_structure": "a calculated one from the Materials Project"}, "values": {"gap_slope_with_pressure_meV_per_GPa": null, "gap_slope_with_log_volume_eV": null, "least_direct_gap_slope_with_log_volume_eV": null, "log_moment_slope_with_log_volume": null, "hydrostatic_bulk_modulus_GPa": null}, "ground_state": {"method": "r²SCAN+U+rVV10", "program": "dft", "energy_above_hull_meV_per_atom": 44, "band_gap_eV": 2.08, "band_gap_with_spin_orbit_eV": 2.07, "magnetic_order": "antiferromagnetic"}, "notes_on_the_results": {"notes": ["Under pressure the cell has a strain that costs next to nothing, so no slope is given.", "Its elastic constants didn't settle whether the structure is mechanically stable, and these results are for it with its symmetry kept.", "The remaining notes are on the crystal's structure and ground state.", "The crystal's relaxation moved far from the starting structure.", "The crystal's strongest bonds, judged by their lengths, formed layers before its relaxation, and now form a three-dimensional network."]}, "run_times": {"this_property": ["r²SCAN+U+rVV10 relaxation in a fixed cell, 7 runs (48 atoms, 72 k-points, spin-polarised): from 1.9 min (8 steps) to 4.3 min (9 steps) on 16 vCPUs, summing to 22 min."]}}